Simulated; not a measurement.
{"material": "amorphous Ge₀.₉Be₀.₁O₁.₉ on 4H-SiC", "family": "amorphous insulators on GaN and silicon carbide", "design": {"channel": "4H-SiC", "host": "Ge", "guest": "Be", "share": 0.1, "nitrogen": 0}, "what": "one cell of amorphous Ge₀.₉Be₀.₁O₁.₉", "formula": "Be4Ge36O76", "method": "Quenched from the melt with the learned potential PET-MAD, which also gave the vibrations, and relaxed with its cell in r²SCAN (our DFT code). The gap with vibrations is from one snapshot, so its difference from the gap at rest is noisy. A gap is at Γ. It passes over one filled level for every 20 anions, and up to as many empty ones that are spread over fewer than ten atoms. The optical permittivity is from r²SCAN in VASP.", "check_against_measurements": {"summary": "Barriers for holes were compared with 18 photoemission values from three groups, mostly of simple oxides on GaN. A change of insulator within one group's values was 0.63 eV off, against 1.03 eV for predicting no change, but among the metal oxides alone it was hardly better than predicting no change. Barriers for electrons failed the same check (1.6 eV off, no better than no change), and oxynitrides, the interface's own dipole and the other properties are unchecked.", "properties": {"barrier for holes": {"bar": "missed, with an error in a change of 0.63 eV, where 0.5 was allowed and predicting no change gives 1.03", "least_change_taken_as_resolved": "0.65 eV"}}, "failed": {"barrier for electrons": "an error in a change of 1.63 eV, against a bar of 0.50 and 1.60 for predicting no change"}}, "known_limit": "Against 12 measured cases on GaN and SiC, ten of this method's conduction edges were within about 0.8 eV, as often high as low. MgO's was about 3 eV too low, and that of an oxide of Al and Ti 1.5 eV too high. So a change in the barrier for electrons between insulators was no better than predicting none.", "caveats": ["By our own rule, a cell is partly crystallised if its cations' strongest Bragg peak is over half a perfect crystal's. Glassy ones have 0.15 to 0.4 of it, and some lie between.", "The hybrid's gaps of these glasses can miss those of real films by about 2 eV either way. Silica's is 9.9 eV against a measured 8.9 (Afanas'ev and Stesmans, 2000), and MgO's barriers on GaN are 2.3 eV for holes and 0.1 for electrons, against a measured 1.2 and 2.8 (Supardan and colleagues, 2019)."], "quench_ps": 13.8, "partly_crystallised": false, "density_g_cm3": 3.573, "optical_permittivity_zz": 2.607, "gap_ev": {"r2scan": 3.59, "hse06": 4.788, "dielectric_dependent_pbe0": 6.964, "dielectric_dependent_pbe0_with_vibrations": 6.675}, "cations": {"Be": {"anions_around": 3.25, "median_bond_angstrom": 1.553}, "Ge": {"anions_around": 4.0, "median_bond_angstrom": 1.749}}, "largest_force_left_ev_angstrom": 0.06, "structure_from_learned_potential": {"lattice_angstrom": [[12.235, 0.0, 0.0], [0.0, 12.235, 0.0], [0.0, 0.0, 12.235]], "sites_fractional": [["O", 0.8981, 0.0053, 0.8336], ["O", 0.8009, 0.1359, 0.0024], ["O", 0.0095, 0.3909, 0.8005], ["O", 0.5803, 0.3191, 0.9099], ["Ge", 0.9636, 0.3771, 0.2757], ["O", 0.5939, 0.2766, 0.685], ["O", 0.1119, 0.938, 0.0176], ["Ge", 0.1906, 0.2733, 0.2579], ["Ge", 0.632, 0.5474, 0.3286], ["Ge", 0.1152, 0.4542, 0.7256], ["O", 0.3065, 0.9582, 0.735], ["Ge", 0.8864, 0.4364, 0.8547], ["Ge", 0.1388, 0.7561, 0.2243], ["O", 0.2152, 0.3553, 0.7065], ["Ge", 0.1695, 0.0949, 0.445], ["O", 0.7209, 0.1531, 0.7985], ["Ge", 0.2511, 0.6789, 0.796], ["Ge", 0.8469, 0.0764, 0.1233], ["Ge", 0.2899, 0.8901, 0.391], ["Ge", 0.6727, 0.2853, 0.8101], ["O", 0.8981, 0.8116, 0.6984], ["O", 0.2631, 0.8976, 0.5287], ["O", 0.7036, 0.8969, 0.6373], ["O", 0.0497, 0.0178, 0.4306], ["Ge", 0.639, 0.5749, 0.5617], ["Ge", 0.0405, 0.5376, 0.4728], ["O", 0.5394, 0.067, 0.6301], ["O", 0.5391, 0.5138, 0.6503], ["O", 0.4669, 0.4048, 0.0928], ["O", 0.1976, 0.1484, 0.8083], ["O", 0.7712, 0.3852, 0.7837], ["Be", 0.5003, 0.1717, 0.6738], ["O", 0.1725, 0.227, 0.3914], ["O", 0.0598, 0.2996, 0.2047], ["O", 0.6404, 0.8936, 0.2482], ["O", 0.6771, 0.954, 0.9007], ["Ge", 0.4385, 0.6478, 0.1784], ["Ge", 0.2105, 0.8371, 0.9905], ["O", 0.2662, 0.7306, 0.6643], ["O", 0.199, 0.1158, 0.5823], ["O", 0.882, 0.1763, 0.428], ["O", 0.2084, 0.7827, 0.3435], ["O", 0.7707, 0.5538, 0.3312], ["O", 0.7614, 0.7552, 0.3969], ["O", 0.3467, 0.607, 0.2798], ["Ge", 0.9136, 0.0409, 0.4632], ["O", 0.012, 0.4136, 0.4018], ["O", 0.6797, 0.7361, 0.7896], ["O", 0.2548, 0.0235, 0.3525], ["O", 0.222, 0.7612, 0.1117], ["O", 0.3898, 0.6837, 0.8356], ["O", 0.8339, 0.9659, 0.3729], ["Ge", 0.6853, 0.8118, 0.9105], ["Ge", 0.9422, 0.9493, 0.71], ["O", 0.9892, 0.0802, 0.1619], ["O", 0.6853, 0.4393, 0.5248], ["Ge", 0.5695, 0.3829, 0.5927], ["O", 0.1665, 0.7618, 0.8785], ["O", 0.3941, 0.2124, 0.7113], ["O", 0.2651, 0.1876, 0.1718], ["O", 0.4543, 0.7885, 0.1713], ["Be", 0.0115, 0.5799, 0.1472], ["Ge", 0.8036, 0.4556, 0.0937], ["O", 0.7734, 0.5888, 0.0541], ["Be", 0.569, 0.4365, 0.157], ["O", 0.4325, 0.0105, 0.1917], ["O", 0.6848, 0.3966, 0.1286], ["O", 0.5669, 0.5832, 0.201], ["O", 0.2502, 0.405, 0.2595], ["O", 0.8185, 0.7826, 0.9542], ["O", 0.567, 0.4157, 0.3015], ["O", 0.0259, 0.8406, 0.2172], ["O", 0.9512, 0.6365, 0.4317], ["O", 0.1812, 0.5564, 0.8007], ["Ge", 0.874, 0.6547, 0.976], ["Ge", 0.3368, 0.8534, 0.642], ["Ge", 0.2266, 0.5364, 0.3048], ["Ge", 0.7818, 0.2051, 0.3315], ["O", 0.1136, 0.6082, 0.2276], ["O", 0.4003, 0.6279, 0.0436], ["Ge", 0.0077, 0.942, 0.1169], ["Ge", 0.5395, 0.2922, 0.3699], ["O", 0.1809, 0.5573, 0.4366], ["Ge", 0.5767, 0.9417, 0.5874], ["O", 0.8653, 0.9365, 0.0873], ["Ge", 0.4979, 0.8986, 0.2509], ["O", 0.4777, 0.8401, 0.6204], ["O", 0.6591, 0.2215, 0.4001], ["O", 0.7487, 0.6547, 0.5999], ["Ge", 0.4044, 0.149, 0.1784], ["Ge", 0.2885, 0.2604, 0.7872], ["O", 0.4638, 0.1804, 0.0533], ["Ge", 0.7762, 0.0559, 0.8859], ["O", 0.5703, 0.6142, 0.4403], ["O", 0.8917, 0.0292, 0.6027], ["O", 0.3386, 0.3195, 0.9099], ["O", 0.4463, 0.2169, 0.2976], ["O", 0.3506, 0.8628, 0.9707], ["O", 0.9316, 0.4847, 0.1795], ["O", 0.5697, 0.7687, 0.9799], ["Ge", 0.1952, 0.0461, 0.7083], ["O", 0.993, 0.6559, 0.0536], ["O", 0.6133, 0.9486, 0.4494], ["O", 0.8875, 0.5803, 0.8527], ["Ge", 0.4312, 0.7419, 0.9601], ["Ge", 0.7608, 0.774, 0.679], ["Be", 0.8323, 0.6524, 0.3897], ["O", 0.7543, 0.1164, 0.2229], ["O", 0.0476, 0.5089, 0.6119], ["O", 0.481, 0.3243, 0.497], ["Ge", 0.4591, 0.3106, 0.9893], ["O", 0.4284, 0.8679, 0.373], ["O", 0.875, 0.3869, 0.9891], ["O", 0.8348, 0.3209, 0.2674], ["O", 0.0838, 0.9555, 0.7153], ["Ge", 0.716, 0.8835, 0.3727]]}, "structure_after_r2scan": {"lattice_angstrom": [[11.462, 0.003, -0.159], [0.003, 12.281, -0.207], [-0.159, -0.207, 12.773]], "sites_fractional": [["O", 0.8973, 0.0308, 0.8146], ["O", 0.8108, 0.1448, 0.998], ["O", 0.0131, 0.3847, 0.7809], ["O", 0.5656, 0.3331, 0.9157], ["Ge", 0.9442, 0.3906, 0.2825], ["O", 0.5735, 0.2877, 0.6845], ["O", 0.101, 0.9218, 0.0167], ["Ge", 0.1764, 0.2695, 0.2683], ["Ge", 0.6405, 0.54, 0.3324], ["Ge", 0.1299, 0.4479, 0.7185], ["O", 0.3131, 0.9542, 0.7256], ["Ge", 0.8902, 0.4328, 0.8438], ["Ge", 0.1369, 0.7499, 0.2138], ["O", 0.2373, 0.3474, 0.7102], ["Ge", 0.1875, 0.1051, 0.4555], ["O", 0.6899, 0.1568, 0.807], ["Ge", 0.261, 0.6772, 0.7963], ["Ge", 0.8452, 0.0846, 0.1176], ["Ge", 0.293, 0.8912, 0.3951], ["Ge", 0.65, 0.2928, 0.8124], ["O", 0.8911, 0.8223, 0.6973], ["O", 0.2512, 0.8759, 0.5223], ["O", 0.6842, 0.9198, 0.6777], ["O", 0.0669, 0.0186, 0.4459], ["Ge", 0.6189, 0.5842, 0.5581], ["Ge", 0.0588, 0.5495, 0.4775], ["O", 0.5156, 0.0783, 0.6014], ["O", 0.5107, 0.5215, 0.6355], ["O", 0.4585, 0.4044, 0.103], ["O", 0.182, 0.1464, 0.8025], ["O", 0.7588, 0.3856, 0.7833], ["Be", 0.4922, 0.1688, 0.6774], ["O", 0.1789, 0.2328, 0.4], ["O", 0.0304, 0.2865, 0.2267], ["O", 0.6445, 0.9137, 0.2554], ["O", 0.6846, 0.9581, 0.9072], ["Ge", 0.4477, 0.6414, 0.1727], ["Ge", 0.2076, 0.8234, 0.9917], ["O", 0.2698, 0.7239, 0.6694], ["O", 0.2256, 0.1229, 0.5878], ["O", 0.8925, 0.1733, 0.4238], ["O", 0.2061, 0.7957, 0.3267], ["O", 0.7883, 0.5489, 0.3474], ["O", 0.7583, 0.75, 0.382], ["O", 0.3501, 0.6031, 0.2663], ["Ge", 0.9198, 0.0396, 0.4606], ["O", 0.0311, 0.4411, 0.3839], ["O", 0.6835, 0.7406, 0.8033], ["O", 0.2796, 0.0305, 0.3725], ["O", 0.2214, 0.7455, 0.1048], ["O", 0.4073, 0.6855, 0.8411], ["O", 0.8521, 0.9601, 0.3622], ["Ge", 0.7042, 0.8189, 0.9201], ["Ge", 0.9312, 0.9609, 0.6976], ["O", 0.9949, 0.0689, 0.1584], ["O", 0.6866, 0.4508, 0.5401], ["Ge", 0.5604, 0.3897, 0.5913], ["O", 0.1655, 0.7537, 0.8762], ["O", 0.4091, 0.1842, 0.7631], ["O", 0.2426, 0.1793, 0.1789], ["O", 0.4631, 0.782, 0.1727], ["Be", 0.0151, 0.5659, 0.1426], ["Ge", 0.8029, 0.4512, 0.0713], ["O", 0.7685, 0.5815, 0.0297], ["Be", 0.5729, 0.429, 0.1629], ["O", 0.4207, 0.0065, 0.1866], ["O", 0.6918, 0.3857, 0.1235], ["O", 0.5809, 0.5719, 0.2044], ["O", 0.242, 0.4, 0.2605], ["O", 0.8474, 0.7807, 0.9562], ["O", 0.5752, 0.4066, 0.3018], ["O", 0.0082, 0.8232, 0.1996], ["O", 0.9615, 0.6518, 0.4574], ["O", 0.1954, 0.5505, 0.7965], ["Ge", 0.8851, 0.6446, 0.9664], ["Ge", 0.3328, 0.8464, 0.6345], ["Ge", 0.2281, 0.5334, 0.3051], ["Ge", 0.7823, 0.2048, 0.3347], ["O", 0.1092, 0.6052, 0.2305], ["O", 0.4187, 0.6226, 0.0393], ["Ge", 0.9937, 0.9297, 0.1123], ["Ge", 0.5347, 0.2898, 0.3705], ["O", 0.204, 0.5716, 0.4347], ["Ge", 0.5744, 0.9523, 0.5855], ["O", 0.8413, 0.942, 0.0845], ["Ge", 0.4945, 0.9, 0.247], ["O", 0.4796, 0.8388, 0.6015], ["O", 0.6516, 0.2052, 0.4003], ["O", 0.7155, 0.6861, 0.5954], ["Ge", 0.3926, 0.146, 0.1789], ["Ge", 0.2874, 0.2524, 0.8027], ["O", 0.4556, 0.1811, 0.0615], ["Ge", 0.7736, 0.0685, 0.8828], ["O", 0.5603, 0.6053, 0.4315], ["O", 0.8736, 0.0274, 0.5882], ["O", 0.3163, 0.3154, 0.9264], ["O", 0.4332, 0.2192, 0.2947], ["O", 0.3552, 0.8565, 0.9792], ["O", 0.925, 0.4765, 0.1707], ["O", 0.5901, 0.7768, 0.9948], ["Ge", 0.2006, 0.0485, 0.7018], ["O", 0.0072, 0.6308, 0.0468], ["O", 0.6438, 0.9487, 0.4671], ["O", 0.8967, 0.5756, 0.8441], ["Ge", 0.4462, 0.7397, 0.9665], ["Ge", 0.7423, 0.7892, 0.6904], ["Be", 0.8423, 0.6562, 0.3995], ["O", 0.7561, 0.1367, 0.214], ["O", 0.0706, 0.4977, 0.6025], ["O", 0.4738, 0.3287, 0.4908], ["Ge", 0.4475, 0.3102, 0.0016], ["O", 0.4389, 0.8677, 0.3691], ["O", 0.885, 0.386, 0.9727], ["O", 0.81, 0.3398, 0.3091], ["O", 0.0815, 0.9602, 0.691], ["Ge", 0.7244, 0.8828, 0.3707]]}, "run_times": ["r²SCAN and HSE06 on the channel's crystal in our DFT code (8 atoms): 8 s on 16 vCPUs (Intel Xeon).", "melt, quench and vibrations of the glass with PET-MAD, 6 runs (116 atoms): 1,809 to 2,325 s each on 4 vCPUs (AMD EPYC).", "r²SCAN relaxation of the glass in our DFT code, 6 runs (116 atoms): 219 to 314 s each on 16 vCPUs (Intel Xeon).", "levels of the glass in our DFT code, once with HSE06 and twice with dielectric-dependent PBE0, 6 runs (116 atoms): 659 to 885 s each on 16 vCPUs (Intel Xeon).", "melt and quench of the insulator on the channel with PET-MAD, 10 runs (290 atoms): 840 to 2,121 s each on 16 vCPUs (AMD EPYC, Intel Xeon).", "r²SCAN relaxation of the stack in our DFT code, 10 runs (386 atoms): 261 to 732 s each on 16 vCPUs (Intel Xeon)."]}